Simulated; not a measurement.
{"formula": "DyPdSb", "space_group": "P6_3mc", "property": "phonon-limited electrical resistivity", "method": {"name": "An attempt at harmonic phonons and their coupling to the electrons by linear response in r²SCAN, without spin–orbit coupling, and then at the Boltzmann equation, whose result our own script scales to the converged plasma energy", "program": "our DFT code"}, "notes": ["Our DFT code relaxed the crystal again in r²SCAN, where its volume is the same. Linear response gave its harmonic phonons and their coupling to the electrons, on a mesh that stands for a supercell 14 Å wide. The electrons' smearing of 0.4 eV, with which the phonons were calculated, can hide a weak charge-density wave. For the sums over the Fermi surface, the phonons and their coupling were interpolated onto a much denser mesh.", "The 4f moments of Dy, which would scatter the carriers too, are left out.", "The remaining notes are on the crystal's structure and ground state.", "A real form can lie above another if it is made at high pressure or temperature. DFT can also misrank two forms, as r²SCAN puts rutile above anatase, and hcp Co above bcc.", "Dy is calculated as trivalent, with its 4f electrons held in the core, so their moment and levels are left out. Its PAW file is pslibrary's, regenerated with an added f projector that was set by agreement with VASP.", "The ground state's values with spin–orbit coupling are our DFT code's without it, plus the changes that VASP finds in r²SCAN, since our DFT code can't add it with our PAW files that hold 4f electrons in the core."], "caution": "Some of these results are doubtful; see the notes after them.", "values": {"resistivity_300K_microohm_cm": null}, "structure": {"cell": {"a": 4.565, "c": 7.428}, "sites": [["Dy", "2a", 0, 0, 0], ["Pd", "2b", "1/3", "2/3", 0.162], ["Sb", "2b", "1/3", "2/3", 0.7724]], "relaxed_in": "r²SCAN", "starting_structure": "a calculated one from the Materials Project"}, "ground_state": {"method": "r²SCAN", "program": "our DFT code", "energy_above_hull_meV_per_atom": 62, "magnetic_order_without_4f_moments": "none"}, "notes_on_the_results": {"notes": ["No value is given. It is a semimetal or a poor metal, with a plasma energy of 1.1 eV in r²SCAN, whose few carriers depend too much on the functional and the mesh.", "The run's numbers follow all the same. They may be far off.", "By the Boltzmann equation, phonons give a perfect crystal 56.5 μΩ cm at 300 K, as the inverse of its mean conductivity. It is 43.6 in the plane of a and b, and 137 along c.", "Carriers, in r²SCAN: a plasma energy of 1.10 eV, 0.12 states per eV per atom at the Fermi level, and a root mean square speed of 0.29 × 10⁶ m/s. The plasma energy is a root mean square over directions. It is 1.22 in the plane of a and b, and 0.837 along c.", "Scattering: λ = 0.40, and λ_tr = 0.20 with each collision counted by how much it turns the current. Half of λ_tr comes from phonons under 12.8 meV. The lifetime, by Drude's formula, is 71.1 fs.", "In μΩ cm, the resistivity is 1207 λ_tr over the square of the plasma energy in eV, times 0.98 for how fully 300 K excites the phonons, and times 0.29 for the rest: the current favours the states that scatter least, and the bands change within kT of the Fermi level. With only the temperature and the phonons' excitation changed, as in Ziman's formula, it rises by 0.347% per K at 300 K, and falls to 11.0 μΩ cm at 77 K, where that formula errs high. Half of the resistivity at 77 K comes from phonons under 12.5 meV.", "The mean free path, weighted by the current, is 104 nm. A square wire 8 nm wide along a, the best of three directions at right angles, would have 348 μΩ cm, if its walls scatter every electron diffusely. Wires in other directions may differ: in our two tests on cubic metals, they gave up to 7% more in NiAl, and about twice as much in ReO₃.", "By Drude's formula, the resistivity is scaled from the plasma energy on the Fermi surface's mesh to the converged one. The mean free path isn't scaled, and its change with the mesh isn't given. With an eighth of the points on the mesh for the Fermi surface, the resistivity comes out 5% lower, and changes by up to 5% along single directions, and the wire's differs by 1%. The density of states on the mesh for the Fermi surface is 14% above the converged one, so λ is probably about as much too high. The figure that is given for the states at the Fermi level is the converged one, and not the mesh's. The phonons' own mesh wasn't refined. At q = (0.5, 0, 0) and q = (0.5, 0, 0.5) in the reciprocal axes of the cell that is given, where a distortion would double the primitive cell, the phonons are merely interpolated, so an instability there could be missed.", "The remaining notes are on the crystal's structure and ground state.", "The crystal lies 62 meV per atom above another structure of this formula, one from the Materials Project in space group F-43m."], "on_the_method": {"known_error": "In our tests it gave 0.35 to 1.6 times the measured resistivities of 37 compounds, and typically 0.85 times, but no crystal in those tests has 4f moments. Those runs had passed the checks that this one failed."}}, "run_times": {"this_property": ["Our DFT code, r²SCAN single point, 2 runs (6 atoms): 7 s (75 k-points) and 15 s (847 k-points) on 4 vCPUs (Intel Xeon).", "Our DFT code, r²SCAN relaxation (6 atoms, 320 k-points, 2 steps): 12 s on 4 vCPUs (Intel Xeon).", "Our DFT code, r²SCAN DFPT electron–phonon coupling with its ground state, Boltzmann resistivity and Eliashberg equations (6 atoms, 144 k-points, 18-point q-mesh, 3,888-point fine k- and q-mesh): 11 min on 16 vCPUs (AMD EPYC).", "Together these used 2.9 vCPU-hours."]}}